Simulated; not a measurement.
{"series": "Monolayers with Hf on the site of an anion beside a vacancy on the site of an anion in the same plane of atoms", "what_changes": "the host", "about": "These values are gathered from the members' own records, and the series may have further members that aren't given here. A pair of members is compared in the methods that have both. The methods disagree on it if two put it in opposite orders, each by more than any stated margin, and it's otherwise too close to tell if one is within that margin. Signs are counted likewise. A percentage is null where the mean size is within the margin. Agreement between methods doesn't show that they're right.", "quantities": [{"quantity": "the neutral defect's formation energy, with every element from its own phase, in eV", "methods_and_checks": ["Plane-wave DFT, of single defects or pairs in free-standing monolayers, in cells of 72 to 252 sites at Γ, with no spin–orbit coupling. Each charge's lowest shape and spin was searched for, and charged cells are corrected to a lone defect. HSE06, r²SCAN+rVV10 and rev-vdW-DF2 are relaxed on their own lattices. The screened hybrid, whose exact exchange follows the sheet's screening, is a single point on HSE06's structure. X_Y is X on a site of Y, v a vacancy, ad an adatom and i an interstitial. The levels missed their lab check, by about 15% of the gap against 12 that were measured on substrates, and ordered those no better than chance. HSE06's type of doping was right in 24 of 26 cases. No formation energy was checked against a measurement."], "members": [{"member": "Hf_S–v_S in HfS₂", "note": "The defect overlaps its images, so this value depends on the cell's size. In r²SCAN+rVV10 it moves by +0.31 eV from Γ to the zone's boundary. At the charge 0, r²SCAN+rVV10 has another shape or spin than HSE06, and rev-vdW-DF2 starts from that.", "HSE06": 9.14, "r²SCAN+rVV10": 9.23}, {"member": "Hf_Se–v_Se in HfSe₂", "note": "The defect overlaps its images, so this value depends on the cell's size. In r²SCAN+rVV10 it moves by +0.44 eV from Γ to the zone's boundary. In rev-vdW-DF2 a carrier spreads over the cell, unlike in HSE06.", "HSE06": 8.52, "r²SCAN+rVV10": 8.4, "rev-vdW-DF2": 6.97}], "agreement": {"margin": 0.1, "all methods": {"on_each_member's_sign": {"agree": 2, "disagree": 0}, "on_each_pair's_order": {"agree": 1, "disagree": 0}}, "r²SCAN+rVV10 against HSE06": {"on_each_member's_sign": {"agree": 2, "disagree": 0}, "on_each_pair's_order": {"agree": 1, "disagree": 0}, "mean_difference": -0.015, "mean_absolute_difference_as_percent_of_the_mean_size": 1.2, "mean_absolute_difference_in_changes_between_members_as_percent_of_their_mean_size": 33.9}}}, {"quantity": "the (+1/0) level, in eV above the middle of each method's own gap", "methods_and_checks": ["Plane-wave DFT, of single defects or pairs in free-standing monolayers, in cells of 72 to 252 sites at Γ, with no spin–orbit coupling. Each charge's lowest shape and spin was searched for, and charged cells are corrected to a lone defect. HSE06, r²SCAN+rVV10 and rev-vdW-DF2 are relaxed on their own lattices. The screened hybrid, whose exact exchange follows the sheet's screening, is a single point on HSE06's structure. X_Y is X on a site of Y, v a vacancy, ad an adatom and i an interstitial. The levels missed their lab check, by about 15% of the gap against 12 that were measured on substrates, and ordered those no better than chance. HSE06's type of doping was right in 24 of 26 cases. No formation energy was checked against a measurement."], "members": [{"member": "Hf_S–v_S in HfS₂", "note": "HSE06's gap is 2.18 eV. At the charge 0, r²SCAN+rVV10 has another shape or spin than HSE06, and rev-vdW-DF2 starts from that.", "HSE06": 0.72, "screened hybrid": 0.72, "r²SCAN+rVV10": 0.55}, {"member": "Hf_Se–v_Se in HfSe₂", "note": "HSE06's gap is 1.36 eV. At the charge +1, r²SCAN+rVV10 has another shape or spin than HSE06, and rev-vdW-DF2 starts from that.", "HSE06": 0.43, "screened hybrid": 0.49, "r²SCAN+rVV10": 0.3}], "agreement": {"margin": 0.1, "all methods": {"on_each_member's_sign": {"agree": 2, "disagree": 0}, "on_each_pair's_order": {"agree": 1, "disagree": 0}}, "screened hybrid against HSE06": {"on_each_member's_sign": {"agree": 2, "disagree": 0}, "on_each_pair's_order": {"agree": 1, "disagree": 0}, "mean_difference": 0.03, "mean_absolute_difference_as_percent_of_the_mean_size": 5.2, "mean_absolute_difference_in_changes_between_members_as_percent_of_their_mean_size": 20.7}, "r²SCAN+rVV10 against HSE06": {"on_each_member's_sign": {"agree": 2, "disagree": 0}, "on_each_pair's_order": {"agree": 1, "disagree": 0}, "mean_difference": -0.15, "mean_absolute_difference_as_percent_of_the_mean_size": 26.1, "mean_absolute_difference_in_changes_between_members_as_percent_of_their_mean_size": 13.8}}}]}